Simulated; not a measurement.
{"formula": "Sc0.75Mn0.25B2", "space_group": "P6/mmm", "property": "random alloy", "of": {"alloy": "Sc1-xMnxB2", "x": 0.25}, "method": {"name": "r²SCAN on a special quasirandom cell of 60 atoms, at 0 K and without the entropy of mixing", "program": "The DFT code, and icet 4.0 for the arrangement", "known_error": "We have no test on such alloys, and in our tests on eight alloys of two metals, the mixing energy missed the measured or fitted one by 17 meV per atom on average, and by 48 in Cu–Au."}, "notes": ["In our tests on metals, r²SCAN made strong magnets' moments 14% too large on average, and gave moments to many that have no magnetic order, which can also shift a mixing energy.", "The distances are means over each shared site's 12 nearest atoms.", "Our list of phases has no other structure of this formula, so none was compared."], "structure": {"cell": {"a": 3.101, "c": 3.448}, "sites": [[{"Sc": 0.75, "Mn": 0.25}, "1a", 0, 0, 0], ["B", "2d", "1/3", "2/3", 0.5]], "relaxed_in": "r²SCAN", "starting_structure": "one between the relaxed ScB2 and MnB2, both begun in the structure of ScB2, which is a measured one from the Crystallography Open Database"}, "values": {"mixing_energy_meV_per_atom": 20.4, "interaction_parameter_eV_per_shared_site": 0.327, "formation_energy_eV_per_atom": -0.741, "net_spin_moment_μB_per_atom": null, "mean_sizes_of_spin_moments_in_atomic_spheres_μB": {"Mn": 3.29}, "density_g_per_cm3": 3.99, "volume_Å3_per_atom": 9.57, "volume_above_vegards_law_percent": 1.0, "mean_nearest_neighbour_distances_Å": {"Sc–B": 2.49, "Mn–B": 2.47}}, "ground_state": {"method": "r²SCAN", "program": "dft", "energy_above_hull_meV_per_atom": 82}, "notes_on_the_results": {"notes": ["Among measured and predicted phases the hull is of Sc2MnB6 (Pbam) and ScB2 (P6/mmm), and lies 62 meV per atom below the end members in this structure, from which the mixing energy is taken.", "The mixing energy takes the end members on the cell's own k-points, and would be 20.7 meV per atom with them on their usual meshes. In our tests on small cells of metals, the k-points left errors of up to 4 meV per atom in the mixing energy.", "The cell's spins were started in the antiferromagnetic order that was found for MnB2. No other start was tried, so a lower state may exist, and a real alloy's spins may be disordered. The mixing energy is taken from each end member's own lowest state, which for ScB2 has no moments.", "The cell's net moment of 0.04 μB per atom doesn't count as a value, since it depends on how this one arrangement shares the atoms between the two directions of spin.", "The structure is the supercell's average, in ScB2's symmetry, and the atoms lie up to 0.06 Å from its sites. A learned potential took the relaxation's first steps, and DFT finished it.", "The formation energy is relative to antiferromagnetic δ-Mn (lower in r²SCAN than its usual form), hcp Sc (ferromagnetic in r²SCAN, unlike the real metal; the moments lower it by about 40 meV per atom) and α-rhombohedral B."]}, "run_times": {"this_property": ["r²SCAN single point, 17 runs: from 3 s (3 atoms, 1,210 k-points, light settings) to 32 s (3 atoms, 3,600 k-points) on 4 vCPUs (AMD EPYC), summing to 2.5 min.", "r²SCAN single point, 2 runs (spin-polarised): 23 s (6 atoms, 1,800 k-points) and 5.7 min (60 atoms, 180 k-points) on 16 vCPUs (AMD EPYC).", "r²SCAN relaxation, 5 runs: from 6 s (3 atoms, 1,584 k-points, 6 steps) to 16 s (3 atoms, 1,911 k-points, spin-polarised, 9 steps) on 4 vCPUs (AMD EPYC), summing to 54 s.", "r²SCAN relaxation, 4 runs (spin-polarised): from 10 s (6 atoms, 800 k-points, 7 steps) to 3.9 min (60 atoms, 80 k-points, 5 steps) on 16 vCPUs (AMD EPYC), summing to 4.5 min.", "r²SCAN single point with band energies, 3 runs: from 6 s (3 atoms, 1,617 k-points, bands at 500 k-points) to 12 s (6 atoms, 2,048 k-points, bands at 40 k-points, spin-polarised) on 4 vCPUs (AMD EPYC), summing to 30 s.", "r²SCAN single point with band energies, 2 runs (6 atoms, 2,048 k-points, spin-polarised): 9 s (bands at 330 k-points) and 9 s (bands at 1,046 k-points) on 16 vCPUs (AMD EPYC).", "The learned potential PET-OMat, first guess at the structure, which DFT may not use (3 atoms): 6 s on 4 vCPUs (Intel Xeon).", "The learned potential PET-OMat, relaxations of the shaken end members, with the choice of their supercell (60 atoms): 21 s on 4 vCPUs (Intel Xeon).", "icet and the learned potential PET-OMat, search for a special quasirandom structure, and its relaxation to start DFT from (60 atoms): 37 s on 4 vCPUs (AMD EPYC).", "Together these used 3.2 vCPU-hours.", "Its runs, timed or not, include those on its pure end members."]}}